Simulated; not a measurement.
{"formula": "Sr7ZrSi6O21", "space_group": "R-3", "property": "infrared spectrum", "method": {"name": "r²SCAN, from the harmonic vibrations at Γ and the Born charges", "program": "dft", "known_error": "In our tests of r²SCAN on 200 measured infrared and Raman lines of 41 crystals, half of the frequencies were within 1.6% and nine in ten within 7%, soft ones worst, but no intensity was compared with a measurement."}, "notes": ["By symmetry, the optical modes are 15Ag + 15Eg, seen in Raman spectra alone; and 19Au + 19Eu, seen in infrared spectra alone.", "Only a few kinds of bond are examined in naming a mode's motion, so it may also stretch others.", "The lines are at their harmonic, transverse frequencies, and a negative one is imaginary. Stability away from Γ wasn't calculated. Intensities are areas, averaged over directions and for a mole of the formula as it's written. A relative one has the largest as 100, and is null where symmetry forbids the line. Brackets give the direction of the field that is absorbed. Only the main shares of the kinetic energy are given.", "The remaining notes are on the crystal's structure and ground state.", "The gap in r²SCAN is typically 20 to 30% too narrow, by our tests."], "caution": "Some of these results are doubtful; see the notes after them.", "values": {"infrared_active_lines": 38, "strongest_line_cm-1": null, "as_calculated_for_the_unstable_structure": {"strongest_line_cm-1": 908, "its_intensity_km_per_mol": 3835, "total_intensity_km_per_mol": 24822, "highest_polar_longitudinal_frequency_cm-1": 1066, "lines": [{"frequency_cm-1": -51, "symmetry": "Au (∥ c)", "relative_intensity": 4, "raman_active": false, "kinetic_energy": "O 56%, Sr 37%"}, {"frequency_cm-1": -7, "symmetry": "Eu (⊥ c)", "relative_intensity": 2, "raman_active": false, "kinetic_energy": "O 69%, Sr 22%", "motion": "bends Si₂O₇ groups"}, {"frequency_cm-1": 37, "symmetry": "Eu (⊥ c)", "relative_intensity": 2, "raman_active": false, "kinetic_energy": "O 61%, Sr 32%"}, {"frequency_cm-1": 71, "symmetry": "Au (∥ c)", "relative_intensity": 0, "raman_active": false, "kinetic_energy": "Sr 82%, O 16%"}, {"frequency_cm-1": 82, "symmetry": "Ag", "relative_intensity": null, "raman_active": true, "kinetic_energy": "Sr 79%, O 17%"}, {"frequency_cm-1": 86, "symmetry": "Eu (⊥ c)", "relative_intensity": 11, "raman_active": false, "kinetic_energy": "Sr 58%, O 36%"}, {"frequency_cm-1": 92, "symmetry": "Eg", "relative_intensity": null, "raman_active": true, "kinetic_energy": "Sr 74%, O 24%"}, {"frequency_cm-1": 93, "symmetry": "Au (∥ c)", "relative_intensity": 0, "raman_active": false, "kinetic_energy": "O 87%", "motion": "bends Si₂O₇ groups"}, {"frequency_cm-1": 100, "symmetry": "Eu (⊥ c)", "relative_intensity": 0, "raman_active": false, "kinetic_energy": "O 51%, Sr 36%"}, {"frequency_cm-1": 104, "symmetry": "Ag", "relative_intensity": null, "raman_active": true, "kinetic_energy": "Sr 56%, O 40%"}, {"frequency_cm-1": 107, "symmetry": "Eg", "relative_intensity": null, "raman_active": true, "kinetic_energy": "Sr 76%, O 18%"}, {"frequency_cm-1": 116, "symmetry": "Au (∥ c)", "relative_intensity": 1, "raman_active": false, "kinetic_energy": "O 37%, Sr 36%"}, {"frequency_cm-1": 135, "symmetry": "Ag", "relative_intensity": null, "raman_active": true, "kinetic_energy": "Sr 94%"}, {"frequency_cm-1": 141, "symmetry": "Au (∥ c)", "relative_intensity": 5, "raman_active": false, "kinetic_energy": "Sr 48%, O 35%"}, {"frequency_cm-1": 141, "symmetry": "Eg", "relative_intensity": null, "raman_active": true, "kinetic_energy": "Sr 61%, O 33%"}, {"frequency_cm-1": 146, "symmetry": "Ag", "relative_intensity": null, "raman_active": true, "kinetic_energy": "Sr 54%, O 37%"}, {"frequency_cm-1": 151, "symmetry": "Eu (⊥ c)", "relative_intensity": 5, "raman_active": false, "kinetic_energy": "Sr 62%, O 27%"}, {"frequency_cm-1": 160, "symmetry": "Eu (⊥ c)", "relative_intensity": 0, "raman_active": false, "kinetic_energy": "Sr 64%, O 28%"}, {"frequency_cm-1": 164, "symmetry": "Au (∥ c)", "relative_intensity": 5, "raman_active": false, "kinetic_energy": "Sr 52%, O 41%"}, {"frequency_cm-1": 174, "symmetry": "Au (∥ c)", "relative_intensity": 0, "raman_active": false, "kinetic_energy": "Sr 43%, O 28%, Zr 18%"}, {"frequency_cm-1": 177, "symmetry": "Eu (⊥ c)", "relative_intensity": 15, "raman_active": false, "kinetic_energy": "O 53%, Sr 27%"}, {"frequency_cm-1": 178, "symmetry": "Eg", "relative_intensity": null, "raman_active": true, "kinetic_energy": "O 59%, Sr 32%", "motion": "turns Si₂O₇ groups"}, {"frequency_cm-1": 189, "symmetry": "Eg", "relative_intensity": null, "raman_active": true, "kinetic_energy": "Sr 47%, O 46%"}, {"frequency_cm-1": 203, "symmetry": "Au (∥ c)", "relative_intensity": 7, "raman_active": false, "kinetic_energy": "O 63%, Si 20%, Sr 17%"}, {"frequency_cm-1": 211, "symmetry": "Eu (⊥ c)", "relative_intensity": 3, "raman_active": false, "kinetic_energy": "O 53%, Sr 19%, Si 16%"}, {"frequency_cm-1": 214, "symmetry": "Ag", "relative_intensity": null, "raman_active": true, "kinetic_energy": "O 73%, Si 19%", "motion": "turns Si₂O₇ groups"}, {"frequency_cm-1": 235, "symmetry": "Eu (⊥ c)", "relative_intensity": 19, "raman_active": false, "kinetic_energy": "O 48%, Sr 22%, Si 17%"}, {"frequency_cm-1": 243, "symmetry": "Au (∥ c)", "relative_intensity": 4, "raman_active": false, "kinetic_energy": "O 56%, Zr 20%, Sr 18%"}, {"frequency_cm-1": 275, "symmetry": "Ag", "relative_intensity": null, "raman_active": true, "kinetic_energy": "O 94%", "motion": "turns Si₂O₇ groups"}, {"frequency_cm-1": 278, "symmetry": "Eg", "relative_intensity": null, "raman_active": true, "kinetic_energy": "O 88%", "motion": "turns Si₂O₇ groups"}, {"frequency_cm-1": 290, "symmetry": "Au (∥ c)", "relative_intensity": 25, "raman_active": false, "kinetic_energy": "O 66%, Zr 23%"}, {"frequency_cm-1": 291, "symmetry": "Eu (⊥ c)", "relative_intensity": 43, "raman_active": false, "kinetic_energy": "O 61%, Zr 30%"}, {"frequency_cm-1": 304, "symmetry": "Ag", "relative_intensity": null, "raman_active": true, "kinetic_energy": "O 88%", "motion": "bends Si₂O₇ groups"}, {"frequency_cm-1": 313, "symmetry": "Eg", "relative_intensity": null, "raman_active": true, "kinetic_energy": "O 87%", "motion": "bends Si₂O₇ groups"}, {"frequency_cm-1": 352, "symmetry": "Eg", "relative_intensity": null, "raman_active": true, "kinetic_energy": "O 88%", "motion": "bends Si₂O₇ groups"}, {"frequency_cm-1": 355, "symmetry": "Eu (⊥ c)", "relative_intensity": 10, "raman_active": false, "kinetic_energy": "O 93%", "motion": "bends Si₂O₇ groups"}, {"frequency_cm-1": 358, "symmetry": "Au (∥ c)", "relative_intensity": 3, "raman_active": false, "kinetic_energy": "O 96%", "motion": "bends Si₂O₇ groups"}, {"frequency_cm-1": 362, "symmetry": "Ag", "relative_intensity": null, "raman_active": true, "kinetic_energy": "O 87%", "motion": "bends Si₂O₇ groups"}, {"frequency_cm-1": 388, "symmetry": "Eg", "relative_intensity": null, "raman_active": true, "kinetic_energy": "O 84%", "motion": "bends Si₂O₇ groups"}, {"frequency_cm-1": 396, "symmetry": "Ag", "relative_intensity": null, "raman_active": true, "kinetic_energy": "O 82%, Si 17%", "motion": "bends Si₂O₇ groups"}, {"frequency_cm-1": 401, "symmetry": "Eu (⊥ c)", "relative_intensity": 11, "raman_active": false, "kinetic_energy": "O 97%", "motion": "bends Si₂O₇ groups"}, {"frequency_cm-1": 425, "symmetry": "Au (∥ c)", "relative_intensity": 0, "raman_active": false, "kinetic_energy": "O 99%", "motion": "bends Si₂O₇ groups"}, {"frequency_cm-1": 453, "symmetry": "Eg", "relative_intensity": null, "raman_active": true, "kinetic_energy": "O 67%, Si 32%", "motion": "bends Si₂O₇ groups"}, {"frequency_cm-1": 459, "symmetry": "Ag", "relative_intensity": null, "raman_active": true, "kinetic_energy": "O 69%, Si 30%", "motion": "bends Si₂O₇ groups"}, {"frequency_cm-1": 466, "symmetry": "Au (∥ c)", "relative_intensity": 14, "raman_active": false, "kinetic_energy": "O 65%, Si 34%", "motion": "bends Si₂O₇ groups"}, {"frequency_cm-1": 473, "symmetry": "Eu (⊥ c)", "relative_intensity": 35, "raman_active": false, "kinetic_energy": "O 67%, Si 32%", "motion": "bends Si₂O₇ groups"}, {"frequency_cm-1": 486, "symmetry": "Eu (⊥ c)", "relative_intensity": 24, "raman_active": false, "kinetic_energy": "O 71%, Si 27%", "motion": "bends Si₂O₇ groups"}, {"frequency_cm-1": 501, "symmetry": "Au (∥ c)", "relative_intensity": 3, "raman_active": false, "kinetic_energy": "O 78%, Si 20%", "motion": "bends Si₂O₇ groups"}, {"frequency_cm-1": 508, "symmetry": "Eg", "relative_intensity": null, "raman_active": true, "kinetic_energy": "O 71%, Si 29%", "motion": "bends Si₂O₇ groups"}, {"frequency_cm-1": 513, "symmetry": "Ag", "relative_intensity": null, "raman_active": true, "kinetic_energy": "O 72%, Si 27%", "motion": "bends Si₂O₇ groups"}, {"frequency_cm-1": 545, "symmetry": "Au (∥ c)", "relative_intensity": 0, "raman_active": false, "kinetic_energy": "O 60%, Si 34%", "motion": "bends Si₂O₇ groups"}, {"frequency_cm-1": 573, "symmetry": "Eu (⊥ c)", "relative_intensity": 14, "raman_active": false, "kinetic_energy": "O 70%, Si 23%", "motion": "bends Si₂O₇ groups"}, {"frequency_cm-1": 635, "symmetry": "Ag", "relative_intensity": null, "raman_active": true, "kinetic_energy": "Si 66%, O 34%", "motion": "stretches Si–O symmetrically"}, {"frequency_cm-1": 636, "symmetry": "Eg", "relative_intensity": null, "raman_active": true, "kinetic_energy": "Si 60%, O 39%", "motion": "stretches Si–O symmetrically"}, {"frequency_cm-1": 843, "symmetry": "Au (∥ c)", "relative_intensity": 2, "raman_active": false, "kinetic_energy": "O 85%", "motion": "stretches Si–O"}, {"frequency_cm-1": 858, "symmetry": "Eu (⊥ c)", "relative_intensity": 67, "raman_active": false, "kinetic_energy": "O 87%", "motion": "stretches Si–O"}, {"frequency_cm-1": 908, "symmetry": "Au (∥ c)", "relative_intensity": 100, "raman_active": false, "kinetic_energy": "O 60%, Si 40%", "motion": "stretches Si–O antisymmetrically"}, {"frequency_cm-1": 917, "symmetry": "Eg", "relative_intensity": null, "raman_active": true, "kinetic_energy": "O 68%, Si 31%", "motion": "stretches Si–O antisymmetrically"}, {"frequency_cm-1": 921, "symmetry": "Eu (⊥ c)", "relative_intensity": 85, "raman_active": false, "kinetic_energy": "O 59%, Si 41%", "motion": "stretches Si–O antisymmetrically"}, {"frequency_cm-1": 929, "symmetry": "Ag", "relative_intensity": null, "raman_active": true, "kinetic_energy": "O 77%, Si 23%", "motion": "stretches Si–O"}, {"frequency_cm-1": 930, "symmetry": "Eg", "relative_intensity": null, "raman_active": true, "kinetic_energy": "O 75%, Si 25%", "motion": "stretches Si–O"}, {"frequency_cm-1": 1002, "symmetry": "Ag", "relative_intensity": null, "raman_active": true, "kinetic_energy": "O 62%, Si 38%", "motion": "stretches Si–O antisymmetrically"}, {"frequency_cm-1": 1006, "symmetry": "Eu (⊥ c)", "relative_intensity": 45, "raman_active": false, "kinetic_energy": "O 89%", "motion": "stretches Si–O antisymmetrically"}, {"frequency_cm-1": 1010, "symmetry": "Au (∥ c)", "relative_intensity": 12, "raman_active": false, "kinetic_energy": "O 90%", "motion": "stretches Si–O antisymmetrically"}, {"frequency_cm-1": 1011, "symmetry": "Eu (⊥ c)", "relative_intensity": 43, "raman_active": false, "kinetic_energy": "O 54%, Si 46%", "motion": "stretches Si–O antisymmetrically"}, {"frequency_cm-1": 1018, "symmetry": "Au (∥ c)", "relative_intensity": 26, "raman_active": false, "kinetic_energy": "O 53%, Si 47%", "motion": "stretches Si–O antisymmetrically"}, {"frequency_cm-1": 1020, "symmetry": "Eg", "relative_intensity": null, "raman_active": true, "kinetic_energy": "O 54%, Si 46%", "motion": "stretches Si–O antisymmetrically"}, {"frequency_cm-1": 1058, "symmetry": "Ag", "relative_intensity": null, "raman_active": true, "kinetic_energy": "O 62%, Si 38%", "motion": "stretches Si–O antisymmetrically"}]}}, "structure": {"cell": {"a": 13.467, "c": 9.712}, "sites": [["Sr", "3a", 0, 0, 0], ["Sr", "18f", 0.0284, 0.4522, 0.3222], ["Zr", "3b", 0, 0, 0.5], ["Si", "18f", 0.0553, 0.2198, 0.2612], ["O", "9e", 0.5, 0, 0], ["O", "18f", 0.0077, 0.8743, 0.6164], ["O", "18f", 0.0355, 0.7412, 0.7845], ["O", "18f", 0.073, 0.8909, 0.1394]], "relaxed_in": "r²SCAN", "starting_structure": "a calculated one from the Materials Project"}, "ground_state": {"method": "r²SCAN", "program": "dft", "energy_above_hull_meV_per_atom": 24, "magnetic_order": "none"}, "notes_on_the_results": {"notes": ["The second strongest line, at 921 cm⁻¹, is 85% as strong as the strongest, so a small error could make them change places. No line or strength counts as a value, since the structure is unstable.", "The Born charges, as means over directions and each element's atoms, are 2.47 for Sr, 5.16 for Zr, 3.09 for Si and −1.95 for O. A line's dipole needn't follow from the mean Born charges, since their principal values run from −3.51 to −1.21 for O.", "An imaginary frequency means that in r²SCAN the crystal would distort along that vibration. Moving the atoms along the vibration at 51i cm⁻¹ would lower the space group to R3."]}, "run_times": {"this_property": ["r²SCAN DFPT Γ-point phonons, permittivity and Born charges with their ground state (35 atoms, 3×3×3 k-mesh, further k-points of its own for the field's response): 2.3 min on 16 vCPUs (Intel Xeon)."]}}